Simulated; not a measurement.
{"formula": "YScCr2O6", "space_group": "R3", "property": "relaxed structure and formation energy", "method": {"name": "r²SCAN+U (U = 1 eV on Cr)", "program": "dft", "known_error": "On oxides and halides with a U in our tests, it missed measured formation enthalpies by 0.03 eV per atom and volumes by 1% on average. Its competing phases and elements may have used one too. Put on one zero, their energies agreed within 0.13 meV per atom in nine of ten, but about one magnetic run in fifty ended in another state."}, "notes": ["A learned potential took the relaxation's first steps, and DFT finished it. No distortion of lower symmetry was looked for, except any that an order of spins or orbitals brings, so the crystal may be unstable against one.", "The hull is built from a list of measured and predicted phases of these elements, in the same method. Most of those were relaxed by a learned potential and then loosely by DFT, which in a few left the potential's cell as it was.", "The energies of the metals with a U, and of O₂, F₂ and Cl₂, each have a shift that is fitted to measured formation enthalpies.", "A label such as Cr1 counts that element's sites, in the structure's order.", "Our list of phases has no other structure of this formula, so none was compared.", "Its gap is called direct or indirect in the zone of the magnetic cell, which is twice as large as the crystal's primitive cell and folds its bands.", "In our tests on oxides, the gap in r²SCAN with a U missed measured ones by 0.5 eV on average, and was about as often too wide as too narrow.", "r²SCAN+U can choose the wrong magnetic order, or give one to a crystal that really has none."], "values": {"formation_energy_eV_per_atom": -3.133, "energy_above_hull_meV_per_atom": 63, "band_gap_eV": 3.09, "gap_is_direct": false, "least_direct_gap_eV": 3.16, "density_g_per_cm3": 5.07, "volume_Å3_per_atom": 10.94, "magnetic_order": "antiferromagnetic", "kind_of_order_is_decided_in_this_method": true, "net_moment_μB_per_formula_unit": 0.0, "dimensions_of_bonding": 3, "is_polar": true, "nearest_neighbours_Å": {"Cr–O": 1.97, "Sc–O": 2.09, "Y–O": 2.19}, "neighbours": {"Y": "6 O (3 at 2.19 and 3 at 2.41 Å) [6 more O at 3.20 to 3.22 Å]", "Sc": "6 O (3 at 2.09 and 3 at 2.19 Å) [ScO₆ octahedron, angles 74 to 111°]", "Cr1": "6 O (3 at 1.99 and 3 at 2.00 Å) [CrO₆ octahedron, angles 82 to 97°]", "Cr2": "6 O (3 at 1.97 and 3 at 2.02 Å) [CrO₆ octahedron, angles 84 to 97°]", "O1": "2 Cr at 1.99 and 2.02 Å, 1 Sc at 2.09 Å and 1 Y at 2.41 Å", "O2": "2 Cr at 1.97 and 2.00 Å, 1 Sc at 2.19 Å and 1 Y at 2.19 Å"}, "shortest_distances_of_other_pairs_Å": {"Sc–Cr": 2.87, "Y–Cr": 3.01, "Y–Sc": 3.69, "Cr–Cr": 3.78}, "lowest_mixture_of_other_formulas": [{"formula": "YCrO3", "space_group": "Pnma", "share_of_atoms": 0.5, "formation_energy_eV_per_atom": -3.226, "structure_is_from": "the Materials Project"}, {"formula": "Sc3CrO6", "space_group": "R-3", "share_of_atoms": 0.333, "formation_energy_eV_per_atom": -3.561, "structure_is_from": "Alexandria"}, {"formula": "Cr2O3", "space_group": "R-3c", "share_of_atoms": 0.167, "formation_energy_eV_per_atom": -2.375, "structure_is_from": "the Materials Project"}], "energy_above_that_mixture_meV_per_atom": 63}, "structure": {"cell": {"a": 5.29, "c": 13.541}, "sites": [["Y", "3a", 0, 0, 0], ["Sc", "3a", 0, 0, 0.4866], ["Cr", "3a", 0, 0, 0.2746], ["Cr", "3a", 0, 0, 0.7774], ["O", "9b", 0.0134, 0.3824, 0.5343], ["O", "9b", 0.0201, 0.607, 0.0373]], "relaxed_in": "r²SCAN+U (U = 1 eV on Cr)", "before_relaxation": {"source": "a calculated one from the Alexandria database", "space_group": "R3", "cell": {"a": 5.358, "c": 13.847}, "sites": [["Y", "3a", 0, 0, 0], ["Sc", "3a", 0, 0, 0.4879], ["Cr", "3a", 0, 0, 0.2771], ["Cr", "3a", 0, 0, 0.7803], ["O", "9b", 0.0156, 0.3792, 0.5381], ["O", "9b", 0.0228, 0.6141, 0.0416]]}}, "notes_on_the_results": {"notes": ["Through its 6 O, Y shares a face with 1 Cr, edges with 3 Cr, and corners with 6 Sc and 3 Cr. Through its 6 O, Sc shares a face with 1 Cr, edges with 3 Cr, and corners with 6 Y and 3 Cr. Through its 6 O, Cr1 shares a face with 1 Sc, edges with 3 Y, and corners with 3 Sc and 6 Cr (Cr–O–Cr 141 to 148°). Through its 6 O, Cr2 shares a face with 1 Y, edges with 3 Sc, and corners with 3 Y and 6 Cr (Cr–O–Cr 141 to 148°).", "The formation energy is relative to hcp Y (ferromagnetic in r²SCAN, unlike the real metal; the moments lower that metal by about 40 meV per Y atom), hcp Sc (ferromagnetic in r²SCAN, unlike the real metal; the moments lower that metal by about 40 meV per Sc atom), Cr's fitted energy and O₂'s fitted energy.", "Occupations of the d shells' natural orbitals, out of 1 for each spin, with U = 1 eV on Cr: Cr1, majority 0.98 × 3, 0.30 × 2 and minority 0.24 × 2, 0.10, 0.09 × 2; Cr2, majority 0.98 × 3, 0.31 × 2 and minority 0.24 × 2, 0.10 × 3."]}, "run_times": {"relaxation_and_ground_state": ["The learned potential PET-OMat, first guess at the structure, which DFT may not use (10 atoms): 10 s on 4 vCPUs (AMD EPYC).", "r²SCAN+U single point, 9 runs: from 7 s (10 atoms, 98 k-points, light settings) to 25 s (10 atoms, 7×7×7 k-mesh, spin-polarised) on 4 vCPUs (AMD EPYC), summing to 2.0 min.", "r²SCAN+U single point, 7 runs (spin-polarised): from 11 s (10 atoms, 392 k-points) to 22 s (20 atoms, 54 k-points, light settings) on 16 vCPUs (AMD EPYC), summing to 1.9 min.", "r²SCAN+U relaxation, 3 runs (spin-polarised): from 10 s (10 atoms, 98 k-points, 6 steps) to 12 s (20 atoms, 49 k-points, 5 steps) on 16 vCPUs (AMD EPYC), summing to 33 s.", "r²SCAN+U single point with band energies, 2 runs (20 atoms, 196 k-points, spin-polarised): 27 s (bands at 48 k-points) and 34 s (bands at 22 k-points) on 16 vCPUs (AMD EPYC).", "Together these used 65 vCPU-minutes."]}}